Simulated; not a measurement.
{"material": "amorphous SiO₂/largely crystalline HfO₂ with an oxide layer of 50% In and 50% Ti", "family": "dipole layers between amorphous silica and largely crystalline hafnia", "design": {"dopant": "In", "codopant": "Ti", "share": 50}, "added_cations_1e14_per_cm2": {"In": 3.63, "Ti": 3.63}, "method": "Learned potentials made this structure. NEP89 quenched the two films, and PET-MAD relaxed them, and then, with every mass set to 25 u, melted the middle of the stack at 5000 K, held it at 3200 K for 4.5 ps, cooled it to 1400 K in 9 ps and then to 100 K, and relaxed it. r²SCAN at 500 eV (PAW, Γ point, dipole correction) then relaxed it for up to 12 steps, towards 0.12 eV/Å. Atoms tagged 0 stayed where the potentials put them, and those tagged 2 moved as one body. The undoped stacks' and crystalline oxides' values were calculated beforehand in the DFT code, with the same PAW files. A threshold shift is the vacuum step of a blank, which is the same stack with a layer of HfO₂, less this stack's.", "check_against_measurements": "This method missed its check: for six elements, differences between mean shifts were 0.32 V off, where 0.25 was allowed and predicting no change gives 0.44. That supports a large change's direction, and not its size. The other quantities are unchecked. No measured shift was compared for In. Measured with Ti alone, in other stacks: about +0.25 V for 1 nm of its oxide (Maeng et al., Applied Physics Letters 96, 082905, 2010).", "limits": "There is no silicon channel, gate metal or fixed charge, and the layer was put at the interface by hand. The potentials have no explicit long-range electrostatics. PET-MAD's energies favour large dipoles more than r²SCAN's do, so it probably exaggerates differences between layers. The slab's free faces can set its gap. The melt's height is fixed by an assumed volume for each oxide, which the added thickness mostly repeats.", "note": "This is one small glass. Its step scatters from glass to glass by 0.6 to 1.2 V, depending on the layer, so only the mean of many is a prediction. A state's shares are as the DFT code divides it among the atoms, and another division would give other shares.", "zero_of_the_shifts": "The blank only adds HfO₂ to HfO₂, which should shift nothing, yet its vacuum step lies 0.26 ± 0.05 V from that of the stack with no layer, for an unknown cause. So the zero of these shifts is unsure by about that much, and those from the blank were mostly more negative than the measured ones. This layer's mean shift is negative from the blank and positive from the stack with no layer, so the calculation doesn't show which way it moves a threshold.", "threshold_shift_of_all_cells_V": {"mean": -0.048, "standard_error": 0.059, "cells": 126, "mean_from_the_stack_with_no_layer": 0.223}, "r2SCAN": {"vacuum_step_hafnia_less_silica_eV": -2.55, "slab_gap_eV": 2.702, "highest_filled_state_shares": {"Si": 0.02, "O": 0.95, "Hf": 0.02, "In": 0.0, "Ti": 0.01}, "lowest_empty_state_shares": {"Si": 0.01, "O": 0.25, "Hf": 0.04, "In": 0.08, "Ti": 0.62}, "threshold_shift_V": 0.245, "largest_force_left_eV_per_angstrom": 0.086, "dopants": {"In": {"effective_coordination_number": 5.48, "oxygen_bond_angstrom": 2.179, "share_of_its_oxygens_on_Si": 0.33, "share_of_its_oxygens_on_Hf": 0.61}, "Ti": {"effective_coordination_number": 4.01, "oxygen_bond_angstrom": 1.848, "share_of_its_oxygens_on_Si": 0.47, "share_of_its_oxygens_on_Hf": 0.4}}, "Si_O_Si_bridges": 40, "oxygens_on_one_Si": 16, "O_O_bonds": 0}, "structure_from_the_learned_potentials": {"cell_angstrom": [10.5, 10.5, 29.0], "elements": "Si O Si Si Si O O Si O O Si O O O O O Si O Si O O O O Si O Si Si O O O O Si O O O Si Si Si O O O Si Si Si Si O Si O O O O O O Si O O Si O O O O O O O O O Si O O Si O O Hf Hf O O O O Hf O Hf O O O O O O O Hf O O O O Hf Hf O O O Hf Hf O O Hf Hf O O O Hf O O O O O O O Hf Hf O Hf O O O O O O O O Hf O Hf O Hf Hf O O Hf O Hf O Hf O Hf Hf O O In In O O Ti O Ti O O O O O O O Ti O In O O Ti In", "tags": "0001010000011000011101010110001101000011101101101010110000110100111010112122212111221112112122221221222122112211222122111122111212112112212211111111111111111111111111", "positions_angstrom": [[4.517, 4.554, 6.194], [3.075, 4.313, 6.888], [4.161, 9.939, 6.212], [8.465, 6.156, 12.914], [8.043, 7.101, 6.277], [4.418, 0.802, 10.162], [4.951, 3.144, 5.538], [3.866, 0.668, 8.692], [1.1, 3.578, 8.554], [8.564, 9.489, 8.643], [5.426, 1.963, 6.555], [7.794, 2.792, 12.063], [2.831, 10.025, 11.68], [9.339, 2.092, 8.283], [1.422, 2.11, 6.447], [8.844, 5.83, 5.681], [1.598, 0.598, 7.028], [10.2, 9.298, 10.687], [4.059, 0.59, 11.718], [8.631, 0.926, 10.469], [9.036, 8.365, 6.339], [5.805, 4.454, 11.865], [6.899, 2.22, 7.12], [7.234, 2.152, 15.293], [2.257, 0.732, 8.506], [5.912, 6.011, 11.324], [8.723, 9.823, 10.242], [7.51, 6.721, 7.775], [4.508, 1.939, 7.909], [8.569, 0.456, 6.386], [3.279, 4.709, 16.053], [1.894, 4.099, 15.448], [5.689, 4.797, 7.301], [6.266, 2.788, 14.136], [2.621, 10.382, 5.992], [6.006, 6.187, 8.073], [9.541, 4.578, 6.396], [8.461, 1.982, 6.901], [4.812, 6.882, 12.178], [5.738, 6.085, 9.695], [0.942, 5.132, 14.645], [9.264, 9.726, 7.176], [6.802, 3.714, 12.907], [4.755, 7.642, 13.648], [1.624, 3.633, 7.001], [3.366, 8.426, 14.001], [9.09, 2.179, 11.357], [5.227, 0.574, 5.74], [7.416, 6.518, 11.708], [0.638, 4.596, 6.137], [3.229, 4.714, 13.168], [5.017, 7.252, 7.353], [10.138, 1.601, 12.466], [6.792, 9.72, 12.586], [9.304, 4.631, 8.03], [4.519, 5.859, 5.203], [5.155, 7.275, 5.726], [0.322, 10.137, 7.22], [0.918, 7.884, 15.477], [6.11, 8.58, 13.538], [6.736, 7.377, 5.342], [5.751, 5.846, 17.687], [4.384, 8.617, 5.305], [4.37, 9.854, 7.851], [3.6, 1.974, 12.426], [9.718, 3.377, 10.471], [2.696, 3.192, 12.979], [8.979, 3.137, 5.879], [8.549, 7.212, 14.134], [10.008, 3.449, 8.915], [8.089, 10.367, 13.381], [2.207, 2.779, 14.532], [3.73, 2.902, 22.276], [2.016, 7.085, 19.434], [8.974, 1.491, 21.791], [3.732, 1.53, 23.751], [1.983, 4.02, 21.974], [9.038, 7.056, 18.474], [0.232, 2.906, 22.272], [7.852, 0.075, 18.85], [5.135, 1.624, 19.559], [1.834, 9.298, 18.874], [5.479, 1.492, 21.79], [3.728, 6.79, 23.722], [1.053, 3.75, 16.832], [0.193, 7.867, 20.212], [5.142, 0.469, 17.837], [1.985, 9.277, 21.962], [5.793, 7.061, 19.549], [5.138, 3.165, 18.345], [7.231, 4.351, 23.795], [1.968, 1.498, 18.249], [3.727, 4.348, 23.797], [0.234, 8.16, 22.243], [5.479, 5.498, 23.36], [8.979, 4.017, 21.98], [9.751, 1.692, 17.561], [3.737, 9.586, 23.781], [8.984, 0.236, 23.368], [9.154, 8.952, 19.336], [5.479, 4.018, 21.985], [0.233, 4.35, 23.789], [7.234, 8.157, 22.247], [6.797, 4.106, 18.355], [0.23, 6.79, 23.714], [5.476, 6.745, 21.768], [3.819, 0.001, 19.892], [9.267, 5.712, 19.802], [5.488, 9.275, 21.965], [1.983, 6.75, 21.764], [0.748, 5.412, 19.456], [5.493, 8.474, 18.066], [7.228, 1.532, 23.752], [0.235, 9.588, 23.781], [0.233, 1.531, 23.742], [9.088, 1.833, 19.461], [3.735, 8.158, 22.244], [7.228, 6.79, 23.723], [1.32, 5.485, 12.683], [3.844, 7.739, 20.084], [7.305, 3.186, 16.574], [2.973, 7.467, 17.511], [8.975, 6.746, 21.765], [7.237, 9.587, 23.786], [7.111, 5.487, 19.856], [3.206, 5.348, 18.752], [10.348, 0.135, 19.73], [1.982, 5.498, 23.353], [7.551, 8.271, 16.403], [7.228, 2.904, 22.278], [8.922, 3.927, 18.751], [6.822, 9.921, 17.244], [8.98, 5.498, 23.355], [0.365, 2.643, 20.174], [7.299, 8.208, 20.148], [5.486, 0.236, 23.369], [1.987, 1.494, 21.789], [0.671, 0.226, 17.242], [8.983, 9.275, 21.963], [1.986, 0.236, 23.367], [3.456, 2.612, 20.19], [1.896, 0.614, 19.997], [3.704, 9.47, 18.038], [0.607, 9.573, 13.287], [8.842, 2.141, 14.852], [9.541, 7.473, 16.187], [9.488, 3.597, 16.507], [1.623, 7.31, 11.815], [9.854, 5.677, 12.343], [1.248, 9.029, 11.669], [2.559, 9.992, 16.386], [9.685, 0.603, 13.869], [8.664, 5.528, 16.353], [7.109, 2.533, 19.97], [7.614, 4.914, 13.696], [0.379, 0.293, 15.302], [5.027, 6.696, 14.987], [6.834, 0.676, 15.734], [1.416, 3.585, 12.042], [1.825, 9.182, 14.804], [9.844, 9.237, 17.468], [1.9, 3.633, 18.912], [7.462, 9.259, 11.149], [5.505, 0.198, 12.36], [3.922, 5.943, 17.135], [6.98, 6.444, 15.479]]}, "structure_after_r2SCAN": {"cell_angstrom": [10.5, 10.5, 29.0], "elements": "Si O Si Si Si O O Si O O Si O O O O O Si O Si O O O O Si O Si Si O O O O Si O O O Si Si Si O O O Si Si Si Si O Si O O O O O O Si O O Si O O O O O O O O O Si O O Si O O Hf Hf O O O O Hf O Hf O O O O O O O Hf O O O O Hf Hf O O O Hf Hf O O Hf Hf O O O Hf O O O O O O O Hf Hf O Hf O O O O O O O O Hf O Hf O Hf Hf O O Hf O Hf O Hf O Hf Hf O O In In O O Ti O Ti O O O O O O O Ti O In O O Ti In", "tags": "0001010000011000011101010110001101000011101101101010110000110100111010112122212111221112112122221221222122112211222122111122111212112112212211111111111111111111111111", "positions_angstrom": [[4.517, 4.554, 6.194], [3.075, 4.313, 6.888], [4.161, 9.939, 6.212], [8.524, 6.053, 12.862], [8.043, 7.101, 6.277], [4.427, 0.788, 10.159], [4.951, 3.144, 5.538], [3.866, 0.668, 8.692], [1.1, 3.578, 8.554], [8.564, 9.489, 8.643], [5.426, 1.963, 6.555], [7.821, 2.683, 12.046], [2.881, 9.967, 11.69], [9.339, 2.092, 8.283], [1.422, 2.11, 6.447], [8.844, 5.83, 5.681], [1.598, 0.598, 7.028], [10.239, 9.196, 10.656], [4.113, 0.527, 11.712], [8.712, 0.854, 10.473], [9.036, 8.365, 6.339], [5.844, 4.368, 11.836], [6.899, 2.22, 7.12], [7.287, 2.026, 15.231], [2.257, 0.732, 8.506], [5.954, 5.927, 11.299], [8.769, 9.758, 10.232], [7.51, 6.721, 7.775], [4.508, 1.939, 7.909], [8.569, 0.456, 6.386], [3.32, 4.603, 15.991], [1.928, 4.005, 15.389], [5.689, 4.797, 7.301], [6.304, 2.701, 14.11], [2.621, 10.382, 5.992], [6.006, 6.187, 8.073], [9.541, 4.578, 6.396], [8.461, 1.982, 6.901], [4.864, 6.794, 12.159], [5.749, 6.048, 9.687], [0.958, 5.038, 14.603], [9.264, 9.726, 7.176], [6.837, 3.621, 12.875], [4.819, 7.548, 13.62], [1.624, 3.633, 7.001], [3.435, 8.339, 13.955], [9.142, 2.12, 11.345], [5.227, 0.574, 5.74], [7.465, 6.422, 11.675], [0.638, 4.596, 6.137], [3.271, 4.645, 13.186], [5.017, 7.252, 7.353], [10.205, 1.557, 12.453], [6.847, 9.627, 12.56], [9.304, 4.631, 8.03], [4.519, 5.859, 5.203], [5.155, 7.275, 5.726], [0.322, 10.137, 7.22], [0.993, 7.773, 15.396], [6.175, 8.484, 13.518], [6.736, 7.377, 5.342], [5.813, 5.716, 17.626], [4.384, 8.617, 5.305], [4.37, 9.854, 7.851], [3.695, 1.911, 12.442], [9.727, 3.348, 10.474], [2.754, 3.122, 12.944], [8.979, 3.137, 5.879], [8.625, 7.109, 14.084], [10.008, 3.449, 8.915], [8.152, 10.275, 13.342], [2.218, 2.685, 14.475], [3.81, 2.759, 22.214], [2.088, 6.957, 19.375], [9.053, 1.348, 21.729], [3.812, 1.387, 23.689], [2.063, 3.877, 21.912], [9.134, 6.905, 18.414], [0.311, 2.762, 22.21], [7.921, -0.071, 18.763], [5.2, 1.497, 19.481], [1.903, 9.174, 18.812], [5.558, 1.348, 21.728], [3.808, 6.646, 23.66], [1.105, 3.646, 16.779], [0.269, 7.748, 20.154], [5.204, 0.343, 17.765], [2.065, 9.133, 21.9], [5.868, 6.932, 19.479], [5.197, 3.051, 18.291], [7.31, 4.207, 23.733], [2.048, 1.378, 18.183], [3.807, 4.204, 23.735], [0.314, 8.017, 22.181], [5.558, 5.355, 23.298], [9.059, 3.874, 21.918], [9.821, 1.567, 17.489], [3.816, 9.443, 23.719], [9.063, 0.092, 23.306], [9.234, 8.812, 19.249], [5.558, 3.875, 21.922], [0.312, 4.207, 23.727], [7.313, 8.013, 22.185], [6.86, 3.982, 18.287], [0.31, 6.647, 23.652], [5.556, 6.602, 21.706], [3.884, -0.12, 19.824], [9.338, 5.561, 19.742], [5.568, 9.131, 21.903], [2.063, 6.606, 21.702], [0.823, 5.28, 19.409], [5.557, 8.344, 18.008], [7.308, 1.389, 23.69], [0.315, 9.444, 23.719], [0.312, 1.388, 23.68], [9.156, 1.697, 19.378], [3.814, 8.014, 22.182], [7.308, 6.647, 23.661], [1.37, 5.405, 12.637], [3.918, 7.608, 20.03], [7.362, 3.033, 16.534], [3.031, 7.344, 17.462], [9.054, 6.603, 21.703], [7.317, 9.444, 23.724], [7.184, 5.362, 19.793], [3.275, 5.229, 18.699], [10.415, 0.004, 19.636], [2.062, 5.355, 23.291], [7.633, 8.137, 16.373], [7.308, 2.76, 22.216], [8.994, 3.798, 18.681], [6.88, 9.794, 17.165], [9.06, 5.354, 23.293], [0.443, 2.5, 20.111], [7.376, 8.074, 20.084], [5.565, 0.092, 23.307], [2.066, 1.35, 21.727], [0.74, 0.103, 17.176], [9.063, 9.132, 21.901], [2.066, 0.093, 23.304], [3.528, 2.483, 20.132], [1.958, 0.493, 19.929], [3.769, 9.346, 17.979], [0.641, 9.48, 13.238], [8.891, 2.027, 14.797], [9.621, 7.324, 16.12], [9.548, 3.473, 16.416], [1.694, 7.245, 11.786], [9.912, 5.572, 12.287], [1.302, 8.954, 11.619], [2.626, 9.867, 16.325], [9.765, 0.488, 13.806], [8.713, 5.395, 16.287], [7.182, 2.393, 19.898], [7.669, 4.818, 13.651], [0.454, 0.197, 15.246], [5.085, 6.607, 14.957], [6.881, 0.545, 15.655], [1.51, 3.522, 11.963], [1.888, 9.083, 14.733], [9.938, 9.092, 17.386], [1.971, 3.507, 18.837], [7.514, 9.172, 11.128], [5.56, 0.099, 12.331], [3.978, 5.823, 17.078], [7.041, 6.333, 15.413]]}, "run_times": ["melt and quench of 2 cells with the learned potential PET-MAD, 64 runs (166 atoms): 2,006 to 6,057 s each on 4 vCPUs (AMD EPYC, Intel Xeon).", "r²SCAN relaxation, 127 runs (166 atoms): 87 to 971 s each on 16 vCPUs (AMD EPYC, Intel Xeon).", "HSE06 single point, 4 runs (166 atoms): 554 to 1,938 s each on 16 vCPUs (AMD EPYC, Intel Xeon)."]}